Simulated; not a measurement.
{"conductor": "RhSi (MnP type)", "space_group": "Pnma (62)", "shape": "a free-standing (001) film with both faces ending in Si that, as cut, lies 0.93 Å above the next layer, of Rh", "atoms_in_the_bare_cut's_repeat": "Rh8Si8", "nominal_thickness_nm_at_r²SCAN's_lattice": 1.28, "series": ["The (001) films of RhSi (MnP type) with both faces ending in Si that, as cut, lies 0.93 Å above the next layer, of Rh", "Conductors' bare films of about 1.15 nm in thickness"], "about": "The ballistic conductance counts the channels that are open along the current, with the atoms at rest. It's the most that this perfect periodic structure could pass, with ideal contacts, and isn't a resistivity: a real line conducts far less once it's longer than a mean free path, and roughness can scatter its surface's states most.", "method": "Plane-wave PAW DFT in VASP, in r²SCAN, PBEsol, RPBE and PBEsol+SOC, at 450 eV, with the datasets Si and Rh_pv, about 15 Å of vacuum and no dipole correction. The structure is r²SCAN's, and in PBEsol and RPBE it's scaled evenly to that method's own bulk volume, without being relaxed again. PBEsol+SOC adds spin–orbit coupling to PBEsol's converged potential, without further self-consistency. The self-consistent run, which gives the work function, has a Gaussian smearing of 0.06 eV, and k-points that span 60 Å or more. In its fixed potential we took the bands and their slopes at 402 k-points in r²SCAN, on a mesh that is 2 times as fine near the Fermi level. Our own script then continued each level linearly across its cell of that mesh, found the chemical potential at 300 K, and averaged the number of open channels over the electrons' energies. The bulk's values are calculated likewise, along the same direction. The nominal thickness is that of a layer that holds the conductor's atoms at the bulk's mean volume for an atom. The excess energy is at 0 K, over as much of the bulk crystal as its atoms make. 1 fΩ m² is 10⁻¹⁵ Ω m², and one quantum is 77.5 µS.", "structure_found_by": "It's a flat cut through the crystal. It keeps r²SCAN's bulk lattice along its plane, in the shortest repeat. PBEsol relaxed all its atoms, both as cut and from a shaken start with no symmetry. The shaken one ended no lower, to within 6 meV, so r²SCAN then relaxed the other. Longer repeats and other packings weren't searched, so it needn't be the lowest form, and a real film might reconstruct or break up. r²SCAN's relaxation has 0.1 eV of smearing, and k-points that span 40 Å or more. With those it also tried a start with parallel moments and one with mixed signs. No moment of 0.1 μB stayed that lowers the cell by 3 meV, so the final runs start with no spin.", "tests": "Our sums gave free electrons' exact conductance within 1% in one, two and three dimensions, but they can miscount at a node or a small gap, usually upwards, unless the mesh there is very fine. Several metals' bulk conductances are within about 1% of those that a second code, our DFT code, gave by another method, and CoSi's and CuAl2's within 3%. A finer mesh moved most tested bulks' by at most about 1%. In seven films, of Cu, Ru, Mo, NiAl, MoP, CoSi and NbAs, a cutoff of 600 eV, 5 Å more vacuum, denser k-points or a finer mesh for the bands moved r²SCAN's conductance by at most 1.1%, its excess energy by 0.4% and its work function by 0.03 eV (0.7%). ", "lab_check": "The conductance hasn't been checked against measurements. The work functions missed our check, on 24 clean faces of ten elements, in films of 1.5 nm or more, against Derry, Kern and Worth's recommended values (as arXiv:1902.07811 quotes them). On average r²SCAN's were 0.28 eV (5.9%) off, PBEsol's 0.20 eV (4.2%) and RPBE's 0.41 eV (8.7%), mostly too low, where our mark was 5%. Their changes between faces were 38 to 43% off, against a mark of 35%, though about 89% had the right sign.", "results": {"r²SCAN": {"ballistic_conductance_along": {"[010]": {"in_quanta_of_2e2_over_h_per_nm_of_width": 8.47, "per_area_of_the_cross_section_per_fOhm_m2": 0.514, "the_bulk's_per_fOhm_m2": 0.377, "over_the_bulk's": 1.36, "quanta_with_the_chemical_potential_shifted_by_eV": {"-0.2": 6.32, "-0.1": 7.07, "+0.1": 9.74, "+0.2": 11.4}, "conductivity_over_the_bulk's_if_all_states_had_one_lifetime": 1.24}, "[100]": {"in_quanta_of_2e2_over_h_per_nm_of_width": 2.78, "per_area_of_the_cross_section_per_fOhm_m2": 0.169, "the_bulk's_per_fOhm_m2": 0.117, "over_the_bulk's": 1.44, "quanta_with_the_chemical_potential_shifted_by_eV": {"-0.2": 2.7, "-0.1": 2.63, "+0.1": 3.35, "+0.2": 3.84}, "conductivity_over_the_bulk's_if_all_states_had_one_lifetime": 1.6}}, "density_of_states_at_the_chemical_potential_per_eV_and_atom_of_the_conductor": 0.37, "the_bulk's_density_of_states": 0.266, "work_function_eV": 4.8, "excess_energy_eV_per_atom": 0.302, "excess_energy_per_nominal_surface_J_m2": 2.26}, "PBEsol": {"lengths_scaled_by": 0.9957, "ballistic_conductance_along": {"[010]": {"in_quanta_of_2e2_over_h_per_nm_of_width": 8.5, "per_area_of_the_cross_section_per_fOhm_m2": 0.518, "the_bulk's_per_fOhm_m2": 0.382, "over_the_bulk's": 1.36, "quanta_with_the_chemical_potential_shifted_by_eV": {"-0.2": 6.55, "-0.1": 6.93, "+0.1": 10.2, "+0.2": 11.3}, "conductivity_over_the_bulk's_if_all_states_had_one_lifetime": 1.22}, "[100]": {"in_quanta_of_2e2_over_h_per_nm_of_width": 3.02, "per_area_of_the_cross_section_per_fOhm_m2": 0.184, "the_bulk's_per_fOhm_m2": 0.119, "over_the_bulk's": 1.54, "quanta_with_the_chemical_potential_shifted_by_eV": {"-0.2": 2.83, "-0.1": 2.71, "+0.1": 3.54, "+0.2": 3.87}, "conductivity_over_the_bulk's_if_all_states_had_one_lifetime": 1.7}}, "density_of_states_at_the_chemical_potential_per_eV_and_atom_of_the_conductor": 0.429, "the_bulk's_density_of_states": 0.284, "work_function_eV": 4.76, "excess_energy_eV_per_atom": 0.316, "excess_energy_per_nominal_surface_J_m2": 2.38}, "RPBE": {"lengths_scaled_by": 1.0105, "ballistic_conductance_along": {"[010]": {"in_quanta_of_2e2_over_h_per_nm_of_width": 8.39, "per_area_of_the_cross_section_per_fOhm_m2": 0.504, "the_bulk's_per_fOhm_m2": 0.365, "over_the_bulk's": 1.38, "quanta_with_the_chemical_potential_shifted_by_eV": {"-0.2": 6.48, "-0.1": 6.91, "+0.1": 10.2, "+0.2": 11.1}, "conductivity_over_the_bulk's_if_all_states_had_one_lifetime": 1.26}, "[100]": {"in_quanta_of_2e2_over_h_per_nm_of_width": 3.06, "per_area_of_the_cross_section_per_fOhm_m2": 0.184, "the_bulk's_per_fOhm_m2": 0.116, "over_the_bulk's": 1.59, "quanta_with_the_chemical_potential_shifted_by_eV": {"-0.2": 2.87, "-0.1": 2.79, "+0.1": 3.6, "+0.2": 3.91}, "conductivity_over_the_bulk's_if_all_states_had_one_lifetime": 1.82}}, "density_of_states_at_the_chemical_potential_per_eV_and_atom_of_the_conductor": 0.452, "the_bulk's_density_of_states": 0.3, "work_function_eV": 4.62, "excess_energy_eV_per_atom": 0.255, "excess_energy_per_nominal_surface_J_m2": 1.87}, "PBEsol+SOC": {"lengths_scaled_by": 0.9957, "ballistic_conductance_along": {"[010]": {"in_quanta_of_2e2_over_h_per_nm_of_width": 8.38, "per_area_of_the_cross_section_per_fOhm_m2": 0.511, "the_bulk's_per_fOhm_m2": 0.375, "over_the_bulk's": 1.36, "quanta_with_the_chemical_potential_shifted_by_eV": {"-0.2": 6.49, "-0.1": 6.8, "+0.1": 9.76, "+0.2": 11.1}, "conductivity_over_the_bulk's_if_all_states_had_one_lifetime": 1.24}, "[100]": {"in_quanta_of_2e2_over_h_per_nm_of_width": 2.88, "per_area_of_the_cross_section_per_fOhm_m2": 0.175, "the_bulk's_per_fOhm_m2": 0.118, "over_the_bulk's": 1.49, "quanta_with_the_chemical_potential_shifted_by_eV": {"-0.2": 2.76, "-0.1": 2.57, "+0.1": 3.3, "+0.2": 3.63}, "conductivity_over_the_bulk's_if_all_states_had_one_lifetime": 1.56}}, "density_of_states_at_the_chemical_potential_per_eV_and_atom_of_the_conductor": 0.433, "the_bulk's_density_of_states": 0.286}}, "agreement_on_the_conductance_per_area": {"[010]": {"range_across_methods_as_percent_of_their_mean": 3, "it_is": "above the bulk's in every method"}, "[100]": {"range_across_methods_as_percent_of_their_mean": 8, "it_is": "above the bulk's in every method"}}, "inside_the_film": {"about": "In r²SCAN. The shares of the conductance along [010] weigh each state by its projections on the atoms' spheres, which favour d orbitals.", "layers": 16, "spacings_of_the_top_layers_in_the_bulk_and_here_A": [[0.93, 0.797], [0.606, 0.528], [0.93, 0.958]], "percent_of_the_conductance_by_layer_from_the_top": [["Si", 3.9], ["Rh", 9.1], ["Rh", 12.4], ["Si", 1.6], ["Si", 1.6], ["Rh", 9.8], ["Rh", 10.3], ["Si", 1.2], ["Si", 1.2], ["Rh", 10.3], ["Rh", 9.8], ["Si", 1.6], ["Si", 1.6], ["Rh", 12.4], ["Rh", 9.1], ["Si", 3.9]]}, "structure_in_r²SCAN": {"repeat_A": [[3.0909, 0.0, 0.0], [0.0, 5.5466, 0.0]], "currents'_directions": {"[010]": [1.0, 0.0, 0.0], "[100]": [0.0, -1.0, 0.0]}, "atoms_A": [["Si", 2.318, -1.588, 7.692], ["Rh", 0.773, -0.006, 8.489], ["Rh", 0.773, -2.802, 9.018], ["Si", 2.318, 1.037, 9.976], ["Si", 0.773, -1.038, 10.668], ["Rh", 2.318, -2.75, 11.615], ["Rh", 2.318, 0.011, 12.205], ["Si", 0.773, -3.807, 13.129], ["Si", 2.318, -1.74, 13.871], ["Rh", 0.773, -0.011, 14.795], ["Rh", 0.773, -2.797, 15.385], ["Si", 2.318, 1.038, 16.332], ["Si", 0.773, -1.037, 17.024], ["Rh", 2.318, -2.744, 17.982], ["Rh", 2.318, 0.006, 18.511], ["Si", 0.773, -3.959, 19.308]]}, "run_times": ["r²SCAN relaxation of a bulk crystal, in VASP, 2 runs (8 atoms): 137 to 360 s each on 16 vCPUs (AMD EPYC).", "r²SCAN bands of a bulk crystal, in VASP (8 atoms): 3,902 s on 32 vCPUs (AMD EPYC).", "PBEsol relaxation of a bulk crystal, in VASP, 2 runs (8 atoms): 53 to 428 s each on 16 vCPUs (AMD EPYC).", "PBEsol bands of a bulk crystal, in VASP (8 atoms): 1,360 s on 32 vCPUs (Intel Xeon).", "RPBE relaxation of a bulk crystal, in VASP, 2 runs (8 atoms): 86 to 319 s each on 16 vCPUs (AMD EPYC).", "RPBE bands of a bulk crystal, in VASP (8 atoms): 1,220 s on 32 vCPUs (AMD EPYC).", "PBEsol bands with spin–orbit coupling of a bulk crystal, in VASP (8 atoms): 7,324 s on 32 vCPUs (Intel Xeon).", "PBEsol relaxation of a film, in VASP, 2 runs (16 atoms): 503 to 1,066 s each on 16 vCPUs (AMD EPYC, Intel Xeon).", "r²SCAN relaxation of a film, in VASP (16 atoms): 1,307 s on 16 vCPUs (AMD EPYC).", "r²SCAN single point of a film, in VASP, 2 runs (16 atoms): 1,204 to 1,311 s each on 16 vCPUs (AMD EPYC).", "r²SCAN bands of a film, in VASP (16 atoms): 7,758 s on 16 vCPUs (AMD EPYC).", "r²SCAN single point of a bulk crystal, in VASP (8 atoms): 351 s on 16 vCPUs (Intel Xeon).", "PBEsol bands of a film, in VASP (16 atoms): 2,771 s on 16 vCPUs (AMD EPYC).", "PBEsol single point of a bulk crystal, in VASP (8 atoms): 251 s on 16 vCPUs (AMD EPYC).", "RPBE bands of a film, in VASP (16 atoms): 3,881 s on 16 vCPUs (AMD EPYC).", "RPBE single point of a bulk crystal, in VASP (8 atoms): 176 s on 16 vCPUs (AMD EPYC).", "PBEsol bands with spin–orbit coupling of a film, in VASP (16 atoms): 14,877 s on 16 vCPUs (AMD EPYC)."]}